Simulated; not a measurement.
{"formula": "Na6WN4", "space_group": "P6_3mc", "property": "relaxed structure and formation energy", "method": {"name": "r²SCAN", "program": "dft", "known_error": "On compounds other than oxides and halides in our tests, it missed measured formation enthalpies by 0.06 eV per atom and volumes by 1.6% on average. Its competing phases and elements may have used any of our builds. Put on one zero, their energies agreed within 0.13 meV per atom in nine of ten, but about one magnetic run in fifty ended in another state."}, "notes": ["A learned potential took the relaxation's first steps, and DFT finished it. No distortion of lower symmetry was looked for, except any that an order of spins or orbitals brings, so the crystal may be unstable against one.", "The values with spin–orbit coupling rest on a further run, with no atom moved. All the others leave it out.", "The hull is built from a list of measured and predicted phases of these elements, in the same method. Most of those were relaxed by a learned potential and then loosely by DFT, which in a few left the potential's cell as it was.", "In our tests the cohesive energies of 22 transition metals missed by 0.4 eV per atom on average, and a compound carries its elements' errors in proportion.", "A label such as Na1 counts that element's sites, in the structure's order.", "The formation energy is relative to bcc Na, bcc W and N₂ molecules.", "The gap in r²SCAN is typically 20 to 30% too narrow, by our tests."], "values": {"formation_energy_eV_per_atom": -0.449, "energy_above_hull_meV_per_atom": 0, "cohesive_energy_eV_per_atom": 3.5, "band_gap_eV": 2.11, "gap_is_direct": true, "least_direct_gap_eV": 2.11, "density_g_per_cm3": 3.89, "volume_Å3_per_atom": 14.66, "magnetic_order": "none", "formation_energy_with_spin_orbit_eV_per_atom": -0.445, "band_gap_with_spin_orbit_eV": 2.11, "least_direct_gap_with_spin_orbit_eV": 2.11, "dimensions_of_bonding": 3, "is_polar": true, "nearest_neighbours_Å": {"W–N": 1.87, "Na–N": 2.44}, "neighbours": {"Na1": "4 N (1 at 2.48, 2 at 2.52 and 1 at 2.60 Å) [NaN₄, with angles of 74, 102, 109 and 139°]", "Na2": "5 N (1 at 2.44, 2 at 2.55 and 2 at 2.73 Å) [distorted NaN₅ square pyramid; 1 more N at 3.10 Å]", "W": "4 N (1 at 1.87 and 3 at 1.90 Å) [WN₄ tetrahedron]", "N1": "1 W at 1.87 Å and 6 Na (3 at 2.44 and 3 at 2.60 Å)", "N2": "1 W at 1.90 Å and 7 Na at 2.48 to 2.73 Å"}, "shortest_distances_of_other_pairs_Å": {"Na–W": 2.86, "Na–Na": 2.95}, "lowest_mixture_of_other_formulas": [{"formula": "Na3WN3", "space_group": "Cc", "share_of_atoms": 0.636, "formation_energy_eV_per_atom": -0.609, "structure_is_from": "the Materials Project"}, {"formula": "Na", "share_of_atoms": 0.227}, {"formula": "NaN2", "space_group": "P4/mmm", "share_of_atoms": 0.136, "formation_energy_eV_per_atom": -0.142, "structure_is_from": "OQMD"}], "energy_above_that_mixture_meV_per_atom": -42}, "structure": {"cell": {"a": 7.819, "c": 6.09}, "sites": [["Na", "6c", 0.1413, 0.8587, 0], ["Na", "6c", 0.4594, 0.5406, 0.3095], ["W", "2b", "1/3", "2/3", 0.7163], ["N", "2b", "1/3", "2/3", 0.0239], ["N", "6c", 0.2011, 0.7989, 0.6145]], "relaxed_in": "r²SCAN", "before_relaxation": {"source": "a guess, made by putting other elements into another crystal's structure, and relaxing or resizing it with learned potentials", "space_group": "P6_3mc", "cell": {"a": 7.864, "c": 6.084}, "sites": [["Na", "6c", 0.1418, 0.8582, 0], ["Na", "6c", 0.4593, 0.5407, 0.309], ["W", "2b", "1/3", "2/3", 0.7172], ["N", "2b", "1/3", "2/3", 0.0241], ["N", "6c", 0.2024, 0.7976, 0.6147]]}}, "notes_on_the_results": {"notes": ["Through its 4 N, Na1 shares edges with 4 Na and 1 W, and corners with 15 Na (Na–N–Na 82 to 144°) and 2 W. Through its 5 N, Na2 shares edges with 8 Na and 2 W, and corners with 13 Na (Na–N–Na 116 to 144°) and 1 W. Through its 4 N, W shares edges with 9 Na, and corners with 9 Na.", "Another structure of this formula, one from the Materials Project in space group P4_2/nmc, lies 19 meV per atom above the crystal.", "The relaxed crystal is itself among the listed phases, one built by analogy with a form of Na₆WP₄.", "No moments survive from a start with parallel spins.", "The band gap is direct, at Γ."]}, "run_times": {"relaxation_and_ground_state": ["The learned potential PET-MAD, first guess at the structure, which DFT may not use (22 atoms): 14 s on 4 vCPUs (AMD EPYC).", "r²SCAN single point, 3 runs (22 atoms): from 6 s (36 k-points) to 39 s (150 k-points) on 4 vCPUs, summing to 57 s.", "r²SCAN relaxation (22 atoms, 36 k-points, 5 steps): 12 s on 4 vCPUs (AMD EPYC).", "r²SCAN single point with band energies (22 atoms, 36 k-points, bands at 46 k-points): 18 s on 16 vCPUs (Intel Xeon).", "r²SCAN single point with band energies (22 atoms, 36 k-points, bands at 18 k-points): 11 s on 4 vCPUs (AMD EPYC).", "r²SCAN+SOC single point with band energies (22 atoms, 36 k-points, bands at 9 k-points): 10 s on 16 vCPUs (AMD EPYC).", "Together these used 14 vCPU-minutes."]}}